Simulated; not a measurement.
{"formula": "Y2Au3ZnAl4", "space_group": "P-4m2", "property": "electric field gradients and quadrupole couplings", "method": {"name": "r²SCAN", "program": "dft", "known_error": "These runs use's own PAW data, which differ from the ground state's."}, "notes": ["The gradients are for atoms at rest. Vzz is the tensor's principal value of largest size. A coupling is the size of eQVzz/h, for the isotope's tabulated quadrupole moment Q (Stone, IAEA, INDC(NDS)-0833, 2021). A site's number counts its element's sites in the structure's order.", "Spin–orbit coupling is left out, which can move the gradients at and beside Au. In our tests it moved some heavy elements' by next to nothing, and Bi's in Bi₂Se₃ by over half.", "At Y, Zn, Al1, Al2 and Al3, a coarser mesh of k-points may change the gradient by up to a quarter, or by 0.04 × 10²¹ V/m² where it is small."], "caution": "Some of these results are doubtful; see the notes after them.", "values": {"sites": {"Y": {"Vzz_1e21_V_per_m2": 4.2, "asymmetry": 0.04}, "Au1": {"Vzz_1e21_V_per_m2": -13.6, "asymmetry": 0.0, "Vzz_axis": "along c", "isotope": "197Au", "quadrupole_coupling_size_MHz": 180, "highest_NQR_line_MHz": 89.9}, "Au2": {"Vzz_1e21_V_per_m2": 5.87, "asymmetry": 0.17, "Vzz_axis": "along c (towards a neighbouring Al)", "isotope": "197Au", "quadrupole_coupling_size_MHz": 77.6, "highest_NQR_line_MHz": 39.0}, "Zn": {"Vzz_1e21_V_per_m2": -3.68, "asymmetry": 0.0, "isotope": "67Zn", "quadrupole_coupling_size_MHz": 10.9, "highest_NQR_line_MHz": 3.26}, "Al1": {"Vzz_1e21_V_per_m2": -0.33, "asymmetry": 0.0, "isotope": "27Al", "quadrupole_coupling_size_MHz": 1.16, "highest_NQR_line_MHz": 0.349}, "Al2": {"Vzz_1e21_V_per_m2": -0.3, "asymmetry": 0.0, "isotope": "27Al", "quadrupole_coupling_size_MHz": 1.07, "highest_NQR_line_MHz": 0.322}, "Al3": {"Vzz_1e21_V_per_m2": 0.41, "asymmetry": 0.63, "isotope": "27Al", "quadrupole_coupling_size_MHz": 1.45, "highest_NQR_line_MHz": 0.408}}}, "structure": {"cell": {"a": 4.244, "c": 10.65}, "sites": [["Y", "2g", 0, 0.5, 0.246], ["Au", "1a", 0, 0, 0], ["Au", "2g", 0, 0.5, 0.6353], ["Zn", "1b", 0.5, 0.5, 0], ["Al", "1c", 0.5, 0.5, 0.5], ["Al", "1d", 0, 0, 0.5], ["Al", "2g", 0, 0.5, 0.8661]], "relaxed_in": "r²SCAN", "starting_structure": "a calculated one from the Alexandria database"}, "ground_state": {"method": "r²SCAN", "program": "dft", "energy_above_hull_meV_per_atom": 0, "magnetic_order": "none"}, "notes_on_the_results": {"notes": ["At Au1, a coarser mesh of k-points changes the gradient by 7%.", "By Löwdin's projections in the DFT code, Au1's d orbitals hold 9.59 electrons, and dxy + dx²−y² − (dxz + dyz)/2 − dz² is +0.03, with z along the axis of Vzz; Au2's d orbitals hold 9.54 electrons, and dxy + dx²−y² − (dxz + dyz)/2 − dz² is +0.01, with z along the axis of Vzz. These counts move charge from anions to cations, so they compare only between sites with like neighbours, and to about 0.03 electron. A positive imbalance makes Vzz more positive, but uneven p orbitals, which aren't counted, often outweigh it.", "The gradient at Au1 and Au2 is less sure than the known error says. Those of linear gold(I) were 11 to 38% too small, and those of square-planar gold(III) up to 1.9 mm/s off, most of all where the measured one is near zero."]}, "run_times": {"this_property": ["r²SCAN single point with electric field gradients (10 atoms, 2,000 k-points): 1.9 min on 4 vCPUs (Intel Xeon).", "r²SCAN single point with electric field gradients on a coarser k-mesh as a check (10 atoms, 968 k-points): 41 s on 4 vCPUs (Intel Xeon).", "r²SCAN single point (10 atoms, 432 k-points): 23 s on 4 vCPUs (AMD EPYC).", "Together these used 12 vCPU-minutes."]}}